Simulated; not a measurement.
{"material": "amorphous MgAl₂O₄", "defect": "Ti in place of Mg", "method": "These results are calculated by density functional theory, in the hybrid HSE06 unless a key names another functional. The film is modelled by 6 periodic cells, with no surface, which were chosen from 8 for a low energy and a wide gap. First the learned potential PET-MAD-S 1.6 quenched them from the melt at about 60 K/ps, with springs to keep hot anions from pairing. r²SCAN then aged each by keeping whichever of over 100 local disturbances lowered it, and r²SCAN+rVV10 relaxed it to zero stress. Plain r²SCAN then relaxed its atoms once more. Each site is a random Mg atom of a cell. The film only relaxes about the defect, and isn't melted or annealed with it, so an impurity that was there during growth may be bonded otherwise. Our plane-wave PAW DFT code relaxed each charge at fixed volume and spin, first in r²SCAN (500 eV) from distorted starts and from the neighbouring charges' structures, and then in HSE06 (450 eV) from the best of those, at the k-point (¼, ¼, ¼), with Γ too for the band edges. Spin–orbit coupling and zero-point motion are left out. Charged cells have Kumagai and Oba's correction, and vertical levels that of Gake et al., both in our own code, with the film's dielectric constants from perturbation theory in r²SCAN, at Γ in one to three of its cells.", "known_error": "In our tests, mostly on vacancies, H and main-group guests in oxides and nitrides, a site's thermodynamic level in HSE06 moved by 0.05 eV in VASP at the same structures (root mean square), by 0.2 in a cell four times as large, and by 0.2 with 60% more starts, which moved a mean of six sites by 0.1. Most hardly moved, and a few by 1 eV or more. Those starts moved HSE06's vertical levels by 0.4 eV, and formation energies in both HSE06 and r²SCAN by 0.2, apart from two sites in Si₃N₄. Where we compared them, HSE06's gaps of such cells lay from about 1.5 eV under measured ones (SiO₂ and AlN) to about 1 over (Nb₂O₅), so whether a level near an edge is in a real film's gap isn't settled.", "check_against_measurements": "In HSE06, eleven vertical levels in amorphous oxides were 0.9 eV from measured absorption, photoemission and detrapping energies (root mean square), which misses our bar of 0.6, though an absorption also has the attraction that these leave out. The error in a change was 1.2 eV, against 2.1 for predicting none. HSE06's thermodynamic levels in two silicate glasses failed against redox potentials in melts: under 80% of pairs were in order, and changes were worse than predicting none. A melt compensates each charge and these cells don't, and the errors follow the defect's charge, by about 1 eV for each unit.", "definitions": "A level is the Fermi level at which two relaxed charges are equal in energy, whatever barrier lies between them. A vertical level keeps the atoms of its first charge, and has no attraction between electron and hole. Each method's edges are its own highest filled and lowest empty levels of the same cell with nothing added. They can be tail states, and they and the film's own traps can lie on the miscoordinated atoms that a fast quench leaves. U is the level at which a charge gains an electron less that at which it loses one. It is given only at sites where every carrier is on or beside the defect, and the spin on the Ti changes in both steps with no bond between anions made or broken, so its mean needn't be the difference of the mean levels. A carrier counts as spread if under about half of it lies in a sphere of 15 atoms' volume. So small a cell can't hold a shallow, hydrogen-like state. A state with no unpaired electron is spin-restricted. Each method has its own state of each charge, which is the lowest that it found, except that one with a spread carrier has to be 0.7 eV lower to count, and one with a carrier trapped elsewhere 0.5 eV. Charges that weren't tried can be lower, as the film itself can trap further carriers. A bond is any contact within 0.45 Å of the covalent radii's sum that no third atom bridges at over 80°. Formation energies have the Fermi level at the method's own valence edge, and exchange atoms with ω-Ti and hcp Mg. They leave out what the glass itself gained, where undoing the defect shows a gain. If the Ti held all the change, its formal valence would be the charge plus 2. An atom's spin or share is that in its Voronoi cell.", "charges_tried": ["+2", "+1", "0", "−1"], "site": "1 of 6", "place_angstrom": [0.29, 4.43, 9.39], "bonds_of_the_Mg_that_was_there_in_r2scan": "O at 1.88, O at 1.93, O at 1.99, O at 2.03 Å", "the_host_cells_atoms_by_number_of_bonds_in_r2scan": {"Al": {"4": 15, "5": 14, "6": 1}, "Mg": {"4": 8, "5": 6, "6": 1}, "O": {"2": 1, "3": 34, "4": 25}}, "structure_before_relaxing_made_from_the_r2scan_host": {"lattice_angstrom": [[10.447, 0.019, -0.04], [0.021, 10.266, 0.181], [-0.04, 0.179, 10.483]], "positions_angstrom": {"Al1": [1.26, 9.81, 3.85], "Al2": [0.5, 5.47, 6.06], "Al3": [0.88, 9.59, 0.73], "Al4": [9.5, 1.02, 5.87], "Al5": [7.28, 7.59, 9.92], "Al6": [8.82, 6.41, 8.09], "Al7": [5.81, 3.59, 3.94], "Al8": [3.01, 1.25, 1.59], "Al9": [2.69, 9.31, 6.82], "Al10": [2.61, 4.46, 4.42], "Al11": [8.78, 2.96, 1.05], "Al12": [8.59, 1.31, 3.38], "Al13": [6.08, 1.05, 8.55], "Al14": [-0.02, 8.35, 6.32], "Al15": [10.11, 1.51, 8.99], "Al16": [6.67, 5.59, 6.21], "Al17": [2.53, 4.34, 1.5], "Al18": [4.44, 6.99, 9.82], "Al19": [10.18, 4.74, 2.85], "Al20": [4.85, 5.85, 2.76], "Al21": [2.59, 7.57, 1.63], "Al22": [6.97, 7.8, 2.28], "Al23": [10.04, 7.88, 3.13], "Al24": [8.16, 9.79, 7.99], "Al25": [4.93, 3.29, 6.98], "Al26": [8.31, 9.95, 0.69], "Al27": [6.52, 5.01, 0.51], "Al28": [3.02, 1.26, 8.93], "Al29": [1.56, 2.87, 6.96], "Al30": [5.95, 0.3, 2.87], "Mg31": [8.68, 3.75, 5.47], "Mg32": [3.55, 6.3, 6.71], "Mg33": [9.9, 6.55, 0.6], "Mg34": [7.75, 8.5, 5.01], "Mg35": [5.0, 9.57, 0.45], "Mg36": [1.4, 7.34, 9.02], "Mg37": [5.56, 8.5, 7.25], "Mg38": [3.33, 4.59, 9.17], "Mg39": [4.09, 8.54, 4.29], "Mg40": [5.49, 2.54, 1.22], "Mg41": [0.75, 2.35, 4.04], "Mg42": [7.63, 3.83, 8.84], "Mg43": [6.4, 1.0, 5.35], "Mg44": [3.48, 1.31, 4.71], "O45": [8.1, 4.94, 7.19], "O46": [8.33, 7.61, 3.38], "O47": [6.29, 2.11, 3.04], "O48": [1.29, 7.9, 0.38], "O49": [3.16, 6.56, 8.63], "O50": [5.9, 4.55, 2.19], "O51": [6.51, 10.25, 7.29], "O52": [3.9, 7.97, 0.52], "O53": [0.26, 6.43, 2.46], "O54": [2.41, 2.96, 5.32], "O55": [3.41, 2.98, 7.92], "O56": [8.26, 8.09, 8.47], "O57": [1.31, 1.8, 8.44], "O58": [5.7, 8.05, 9.17], "O59": [10.15, 0.65, 4.17], "O60": [3.54, 2.92, 1.36], "O61": [8.13, 1.91, 5.16], "O62": [8.53, 8.11, 0.65], "O63": [0.98, 4.48, 7.48], "O64": [10.07, 4.85, 4.65], "O65": [2.24, 0.46, 0.18], "O66": [4.96, 10.26, 4.51], "O67": [8.47, 1.17, 1.51], "O68": [6.98, 4.56, 4.82], "O69": [6.47, 6.74, 0.97], "O70": [3.47, 0.06, 7.75], "O71": [7.61, 5.84, 9.54], "O72": [6.65, 9.45, 1.67], "O73": [9.95, 10.44, 10.28], "O74": [6.72, 7.32, 6.18], "O75": [9.02, 9.45, 6.33], "O76": [9.4, 4.67, 1.2], "O77": [1.54, 4.07, 2.99], "O78": [4.29, 4.69, 4.03], "O79": [7.11, 3.31, 0.3], "O80": [9.12, 1.01, 7.67], "O81": [9.45, 2.94, 2.91], "O82": [1.84, 4.65, 10.42], "O83": [4.72, 1.17, 9.65], "O84": [0.08, 2.43, 6.05], "O85": [3.9, 8.13, 6.25], "O86": [7.34, 0.18, 9.45], "O87": [1.24, 8.59, 7.5], "O88": [9.44, 2.98, 9.72], "O89": [2.2, 10.16, 5.4], "O90": [4.61, 0.6, 1.73], "O91": [6.28, 2.67, 7.94], "O92": [7.46, 10.18, 4.02], "O93": [10.21, 6.29, 9.2], "O94": [5.47, 7.4, 3.31], "O95": [2.14, 5.79, 5.45], "O96": [2.59, 8.63, 3.02], "O97": [5.09, 2.52, 5.4], "O98": [3.23, 5.92, 1.98], "O99": [0.41, 8.31, 4.65], "O100": [2.06, 1.15, 3.04], "O101": [4.9, 5.28, 10.12], "O102": [0.18, 9.35, 2.34], "O103": [5.09, 5.05, 6.88], "O104": [9.89, 6.76, 6.63], "Ti105": [0.29, 4.43, 9.39]}}, "gap_in_hse06_ev": 5.34, "gap_in_r2scan_ev": 4.27, "levels": [{"charges": "+2/+1", "above_valence_edge_in_hse06_ev": 2.96, "below_conduction_edge_in_hse06_ev": 2.38, "above_valence_edge_in_r2scan_ev": 2.46}, {"charges": "+1/0", "above_valence_edge_in_hse06_ev": 4.7, "below_conduction_edge_in_hse06_ev": 0.64, "above_valence_edge_in_r2scan_ev": 3.8}, {"charges": "0/−1", "above_valence_edge_in_hse06_ev": 5.71, "below_conduction_edge_in_hse06_ev": -0.37, "above_valence_edge_in_r2scan_ev": 4.67, "notes_on_hse06": ["Here it lies above the conduction edge, so charge −1 is at best metastable."]}], "vertical_levels": [{"from_charge": "+2", "to_charge": "+1", "above_valence_edge_in_hse06_ev": 4.3, "below_conduction_edge_in_hse06_ev": 1.04}, {"from_charge": "+1", "to_charge": "+2", "above_valence_edge_in_hse06_ev": 1.59, "below_conduction_edge_in_hse06_ev": 3.75}, {"from_charge": "0", "to_charge": "+1", "above_valence_edge_in_hse06_ev": 3.21, "below_conduction_edge_in_hse06_ev": 2.13}], "u_by_charge_in_hse06_ev": {"+1": 1.74, "0": 1.01}, "states_in_hse06": [{"charge": "+2", "unpaired_electrons": 0, "lowest_of_the_charges_tried_at_fermi_levels": "below 2.96 eV", "formation_energy_in_r2scan_ev": -4.47, "correction_included_in_hse06_ev": 0.99, "bonds_of_the_added_Ti": "O at 1.80, O at 1.90, O at 1.98, O at 2.00, O at 2.06, O at 2.23 Å", "other_minima": [{"uncorrected_energy_over_this_in_hse06_ev": 0.11, "unpaired_electrons": 0}], "unpaired_electrons_tried_in_either_method": [0], "starts": {"HSE06": 3, "r²SCAN": 8}, "largest_force_ev_per_angstrom": 0.017, "relaxed_positions_of_atoms_that_moved_over_0.15_angstrom": {"Al2": [0.54, 5.3, 6.16], "Al9": [2.52, 9.45, 6.79], "Al14": [-0.05, 8.22, 6.24], "Al19": [10.24, 4.58, 2.88], "Al22": [6.78, 7.81, 2.39], "Al23": [9.86, 7.85, 3.08], "Al28": [2.92, 1.3, 9.06], "Al29": [1.76, 2.61, 7.1], "Mg31": [8.54, 3.83, 5.44], "Mg38": [3.48, 4.63, 9.13], "Mg39": [3.89, 8.69, 4.33], "Mg40": [5.49, 2.7, 1.36], "Mg41": [0.85, 2.29, 4.28], "O46": [8.16, 7.66, 3.43], "O53": [-0.16, 6.27, 2.48], "O57": [1.22, 2.22, 8.94], "O63": [0.91, 4.29, 7.58], "O64": [10.24, 4.5, 4.76], "O70": [2.63, 0.7, 7.44], "O71": [7.79, 5.85, 9.7], "O76": [10.07, 4.25, 0.87], "O81": [9.14, 3.13, 2.84], "O83": [4.6, 0.77, 9.31], "O84": [0.37, 1.99, 6.24], "O85": [3.86, 8.32, 6.44], "O88": [9.28, 3.0, 9.54], "O89": [2.27, 9.97, 5.17], "O90": [4.71, 0.73, 1.59], "O93": [10.31, 6.04, 9.16], "O94": [5.27, 7.43, 3.32], "O96": [2.53, 8.68, 2.87], "Ti105": [0.38, 4.21, 9.51]}}, {"charge": "+1", "unpaired_electrons": 1, "carriers": "on or beside the defect", "lowest_of_the_charges_tried_at_fermi_levels": "above 2.96 eV and below 4.70 eV", "formation_energy_in_r2scan_ev": -2.02, "correction_included_in_hse06_ev": 0.28, "bonds_of_the_added_Ti": "O at 1.92, O at 1.99, O at 2.05, O at 2.07, O at 2.18, O at 2.31 Å", "atoms_with_most_spin": [{"atom": "Ti105", "spin": 0.89}], "unpaired_electrons_tried_in_either_method": [1], "starts": {"HSE06": 2, "r²SCAN": 10}, "largest_force_ev_per_angstrom": 0.024, "relaxed_positions_of_atoms_that_moved_over_0.15_angstrom": {"Al9": [2.56, 9.4, 6.78], "Al14": [-0.04, 8.23, 6.24], "Al19": [10.24, 4.57, 2.82], "Al22": [6.81, 7.81, 2.37], "Al23": [9.88, 7.85, 3.07], "Al29": [1.73, 2.68, 7.08], "Mg39": [3.9, 8.69, 4.33], "Mg40": [5.47, 2.7, 1.37], "Mg41": [0.83, 2.31, 4.24], "O46": [8.19, 7.66, 3.42], "O53": [-0.1, 6.29, 2.48], "O57": [1.22, 2.16, 8.87], "O63": [0.94, 4.32, 7.5], "O64": [10.24, 4.52, 4.72], "O70": [2.74, 0.64, 7.4], "O71": [7.74, 5.83, 9.69], "O76": [9.98, 4.3, 0.93], "O81": [9.18, 3.07, 2.87], "O82": [1.9, 4.84, 10.4], "O83": [4.61, 0.79, 9.34], "O84": [0.38, 2.0, 6.2], "O85": [3.89, 8.28, 6.41], "O88": [9.23, 2.9, 9.61], "O89": [2.28, 9.95, 5.17], "O90": [4.69, 0.73, 1.61], "O93": [10.29, 6.14, 9.13], "O94": [5.31, 7.44, 3.34], "O96": [2.55, 8.69, 2.86], "Ti105": [0.35, 4.22, 9.46]}}, {"charge": "0", "unpaired_electrons": 2, "carriers": "on or beside the defect", "lowest_of_the_charges_tried_at_fermi_levels": "above 4.70 eV", "formation_energy_in_r2scan_ev": 1.78, "bonds_of_the_added_Ti": "O at 2.04, O at 2.08, O at 2.09, O at 2.15, O at 2.39, O at 2.55 Å", "atoms_with_most_spin": [{"atom": "Ti105", "spin": 1.65}], "other_minima": [{"uncorrected_energy_over_this_in_hse06_ev": 0.17, "unpaired_electrons": 2}], "unpaired_electrons_tried_in_either_method": [0, 2], "starts": {"HSE06": 3, "r²SCAN": 14}, "largest_force_ev_per_angstrom": 0.02, "relaxed_positions_of_atoms_that_moved_over_0.15_angstrom": {"Mg39": [3.93, 8.7, 4.28], "Mg40": [5.42, 2.74, 1.38], "Mg44": [3.53, 1.27, 5.15], "O53": [0.07, 6.37, 2.48], "O57": [1.24, 2.04, 8.63], "O60": [3.42, 3.0, 1.16], "O70": [3.06, 0.58, 7.26], "O76": [9.71, 4.47, 1.05], "O82": [1.86, 5.14, 10.46], "O83": [4.62, 0.84, 9.37], "O84": [0.19, 2.28, 6.08], "O88": [9.23, 2.86, 9.68], "O89": [2.27, 9.99, 5.16], "O90": [4.62, 0.78, 1.65], "O91": [6.27, 2.67, 8.09], "O96": [2.55, 8.7, 2.86], "O97": [5.14, 2.54, 5.55], "O100": [1.87, 1.15, 2.85], "Ti105": [0.31, 4.26, 9.48]}}, {"charge": "−1", "unpaired_electrons": 1, "carriers": "on or beside the defect", "formation_energy_in_r2scan_ev": 6.45, "correction_included_in_hse06_ev": 0.09, "bonds_of_the_added_Ti": "O at 1.99, O at 1.99, O at 2.08, O at 2.12, O at 2.37 Å", "atoms_with_most_spin": [{"atom": "Ti105", "spin": 1.14}], "other_minima": [{"uncorrected_energy_over_this_in_hse06_ev": -0.12, "unpaired_electrons": 3, "carriers": "some trapped elsewhere in the film"}, {"uncorrected_energy_over_this_in_hse06_ev": 0.08, "unpaired_electrons": 1}], "unpaired_electrons_tried_in_either_method": [1, 3], "starts": {"HSE06": 3, "r²SCAN": 16}, "largest_force_ev_per_angstrom": 0.046, "relaxed_positions_of_atoms_that_moved_over_0.15_angstrom": {"Al8": [2.9, 1.42, 1.49], "Al17": [2.31, 4.35, 1.39], "Mg35": [4.82, 9.64, 0.54], "Mg36": [1.51, 7.19, 9.08], "Mg40": [5.45, 2.67, 1.29], "O49": [3.31, 6.59, 8.52], "O53": [0.06, 6.43, 2.48], "O57": [1.36, 1.59, 8.26], "O60": [3.5, 3.08, 1.22], "O65": [2.34, 0.36, 0.14], "O76": [9.63, 4.56, 1.05], "O81": [9.3, 3.02, 2.92], "O82": [1.92, 5.32, 10.35], "O90": [4.55, 0.8, 1.73], "Ti105": [0.26, 4.35, 9.81]}}]}